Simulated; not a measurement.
{"formula": "Cr4Zr3NbF24", "space_group": "Pm", "property": "piezoelectric response", "method": {"name": "r²SCAN+U (U = 1 eV on Cr), from the Berry phases and stresses of strained cells, the Born charges and the vibrations at Γ, at 0 K", "program": "dft", "known_error": "In our tests of r²SCAN on three crystals like wurtzite, d₃₃ was 2 to 20% from the measured one, and a soft crystal's coefficients, or those whose electrons' and atoms' parts largely cancel, can be much further off; none of those tests was on a magnet."}, "notes": ["But for a few atoms, the crystal's cell is nearly 4 copies of a smaller one. The smaller cell's bands and phonon branches are folded into this one's zone, so a gap may be direct, or a state or mode lie at Γ, only by that folding.", "The remaining notes are on the crystal's structure and ground state.", "r²SCAN+U can choose the wrong magnetic order, or give one to a crystal that really has none."], "caution": "The crystal's structure or ground state is in some doubt; see the notes after the results.", "structure": {"cell": {"a": 5.832, "b": 8.054, "c": 11.635, "beta": 90.07}, "sites": [["Cr", "1a", 0, 0, 0], ["Cr", "1a", 0.0078, 0, 0.4993], ["Cr", "1b", 0.4998, 0.5, 0.2488], ["Cr", "1b", 0.5097, 0.5, 0.7526], ["Zr", "1a", 0.4786, 0, 0.2453], ["Zr", "1a", 0.5298, 0, 0.7526], ["Zr", "1b", 0.0296, 0.5, 0.4993], ["Nb", "1b", 0.9793, 0.5, 0.0044], ["F", "1a", 0.1925, 0, 0.1423], ["F", "1a", 0.2543, 0, 0.3805], ["F", "1a", 0.2715, 0, 0.6438], ["F", "1a", 0.3316, 0, 0.8894], ["F", "1a", 0.7396, 0, 0.3531], ["F", "1a", 0.6697, 0, 0.1067], ["F", "1a", 0.7574, 0, 0.6175], ["F", "1a", 0.8137, 0, 0.856], ["F", "1b", 0.1581, 0.5, 0.1429], ["F", "1b", 0.2053, 0.5, 0.8837], ["F", "1b", 0.3016, 0.5, 0.3882], ["F", "1b", 0.2715, 0.5, 0.6278], ["F", "1b", 0.7025, 0.5, 0.1112], ["F", "1b", 0.7437, 0.5, 0.8775], ["F", "1b", 0.8162, 0.5, 0.3676], ["F", "1b", 0.7839, 0.5, 0.6149], ["F", "2c", 0.0245, 0.2487, 0.5003], ["F", "2c", 0.4812, 0.2521, 0.2466], ["F", "2c", 0.5246, 0.252, 0.7514], ["F", "2c", 0.9824, 0.2489, 0.0026]], "relaxed_in": "r²SCAN+U (U = 1 eV on Cr)", "starting_structure": "a calculated one from the Materials Project"}, "values": {"largest_longitudinal_e_C_per_m2": null, "largest_longitudinal_d_pC_per_N": null, "largest_shear_d_pC_per_N": null, "size_of_hydrostatic_d_pC_per_N": null, "largest_longitudinal_g_mV_m_per_N": null, "largest_thickness_coupling_k2_percent": null, "largest_shear_thickness_coupling_k2_percent": null, "largest_clamped_film_e31f_C_per_m2": null, "largest_harvesting_figure_GPa": null, "e_C_per_m2": null, "d_pC_per_N": null}, "ground_state": {"method": "r²SCAN+U", "program": "dft", "energy_above_hull_meV_per_atom": 43, "magnetic_order": "antiferromagnetic"}, "notes_on_the_results": {"notes": ["No reliable coefficients were found. The lowest vibration at Γ has a frequency of 28i cm⁻¹, which is within its error of zero, so the calculation can't tell whether the crystal would distort. That vibration's kinetic energy is 100% F.", "The remaining notes are on the crystal's structure and ground state.", "The lowest calculated mixture of competing phases rests on the fitted energy of Cr, with which that metal's compounds are usually off by 0.1 eV for each of its atoms, and seldom by over 0.3. Alloys and other metal-rich compounds of Cr are left out in r²SCAN+U, and one of them might lower the mixture.", "The crystal has moments on Nb, which has no U, and in our tests on such compounds the gap in r²SCAN+U was typically a third of HSE06's."]}, "run_times": {"this_property": ["r²SCAN+U finite-difference Γ-point phonons with their ground state (64 atoms, 24 k-points, spin-polarised): 2.5 h on 16 vCPUs (AMD EPYC).", "r²SCAN+U single point with Berry-phase polarisation, 121 runs (64 atoms, 80 k-points, spin-polarised): 2.2 to 25 min each on 16 vCPUs, summing to 14 h.", "HSE06 single point, unfinished (64 atoms, 12 k-points, spin-polarised): 5.0 h on 16 vCPUs (Intel Xeon).", "PBEsol+U single point, 3 runs (64 atoms, spin-polarised): from 38 s (12 k-points) to 99 s (48 k-points) on 16 vCPUs (Intel Xeon), summing to 3.5 min.", "PBEsol+U search for the lowest filling of the orbitals (64 atoms, 2 k-points, spin-polarised, light settings): 2.2 min on 16 vCPUs (Intel Xeon).", "PBEsol+U single point with band energies, 3 runs (64 atoms, 48 k-points, spin-polarised): from 4.7 min (bands at 8 k-points) to 7.9 min (bands at 56 k-points) on 16 vCPUs (Intel Xeon), summing to 17 min.", "PBEsol+U DFPT permittivity and Born charges with their ground state (64 atoms, 18 k-points, further k-points of its own for the field's response, spin-polarised): 4.5 min on 16 vCPUs (AMD EPYC).", "Together these used 357 vCPU-hours."]}}